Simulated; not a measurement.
{"formula": "LaRhAl4", "space_group": "Cmcm", "property": "orbital make-up of the electronic states", "method": {"name": "r²SCAN, with Löwdin's projections of the states", "program": "our DFT code", "known_error": "In our tests on 61 crystals, our DFT code and VASP agreed within 0.05 eV on a centre and 1 point on a share nine times in ten, but another choice of orbitals often changes a share by 10 to 60% of itself, and typically moves a centre by 0.1 eV, or by 0.3 for an early metal's d and 0.7 for a metal's p."}, "notes": ["Our DFT code projects the states on free atoms' orbitals, made orthogonal by Löwdin's method, and our own script averages over energy, so counts and shares are approximate.", "A shell's centre is the mean energy of the middle 80% of its filled states, over all its element's atoms, and its marks are the means around their 10% and 90% points. Its count includes its share of the bonds, so a formally empty shell has one too.", "Energies are from the Fermi level, and states are counted down to −12 eV, or −17 for La 5d and Al 3p. A shell may have gaps between its marks, so its centre is a mean and needn't be a level. Weight in a distant band can pull a mark far out, and the centre too.", "Densities of states are of both spins, and are converged to about 5%, except beside narrow peaks and in dips. Those at the Fermi level are averaged over about 0.1 eV, so beside a steep edge they take in its tail.", "The rest of the states lies in shells that aren't named, such as most elements' outer s, or in no orbital, as between the atoms. Most metals' empty p shells aren't projected on, so their neighbours' counts and shares take in part of that weight.", "The d shell of La is wide enough to take in part of the neighbours' states, so its weight in the filled states and at the Fermi level can be too high.", "The f shell of La is empty in the free atom, so its count is mixed in from other states, and its weight in the filled states and at the Fermi level depends much on the projection."], "values": {"filled_shells": {"La 5d": {"electrons_per_atom": 2.5, "centre_eV": -2.29, "lower_mark_eV": -5.8, "upper_mark_eV": -0.5}, "La 4f": {"electrons_per_atom": 0.1, "centre_eV": -1.6, "lower_mark_eV": -4.3, "upper_mark_eV": -0.2}, "Rh 4d": {"electrons_per_atom": 8.5, "centre_eV": -3.06, "lower_mark_eV": -4.7, "upper_mark_eV": -1.4}, "Al 3p": {"electrons_per_atom": 2.0, "centre_eV": -3.07, "lower_mark_eV": -7.6, "upper_mark_eV": -0.7}}, "states_at_the_fermi_level_per_eV_per_atom": 0.33, "mean_states_per_eV_per_atom_in_ranges_from_the_fermi_level": {"−1.5 to 0 eV": 0.53, "−0.3 to 0 eV": 0.31, "0 to 0.3 eV": 0.32, "0 to 1.5 eV": 0.35}, "shares_at_the_fermi_level_percent": {"Al 3p": 45, "La 5d": 24, "Rh 4d": 13, "La 4f": 4, "the rest": 14}, "states_at_the_fermi_level_per_eV_per_atom_of_its_element": {"La 5d": 0.46, "La 4f": 0.084, "Rh 4d": 0.25, "Al 3p": 0.22}}, "structure": {"cell": {"a": 4.244, "b": 16.27, "c": 6.722}, "sites": [["La", "4c", 0, 0.3851, 0.25], ["Rh", "4c", 0, 0.7232, 0.25], ["Al", "4a", 0, 0, 0], ["Al", "4c", 0, 0.5766, 0.25], ["Al", "8f", 0, 0.1907, 0.0547]], "relaxed_in": "r²SCAN", "starting_structure": "a calculated one from the Alexandria database"}, "ground_state": {"method": "r²SCAN", "program": "our DFT code", "energy_above_hull_meV_per_atom": 52, "magnetic_order": "none"}, "notes_on_the_results": {"notes": ["Within 1.5 eV of the Fermi level the density of states, per eV and atom and averaged over about 0.1 eV, is highest (0.77) at −0.90 eV. Within 1.5 eV of the Fermi level it is lowest (0.25) at +1.05 eV.", "The remaining notes are on the crystal's structure and ground state.", "Another structure of this formula, one built by analogy with a form of LaCoAl₄, in space group Pmma, lies 30 meV per atom below the crystal."]}, "run_times": {"this_property": ["Our DFT code, r²SCAN single point with density of states (12 atoms, 486 k-points, 2,560-point k-mesh for the density of states): 53 s on 16 vCPUs (Intel Xeon)."]}}